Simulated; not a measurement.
{"material": "amorphous SiO₂/largely crystalline HfO₂ with an oxide layer of 75% Sr and 25% Ga", "family": "dipole layers between amorphous silica and largely crystalline hafnia", "design": {"dopant": "Sr", "codopant": "Ga", "share": 25}, "added_cations_1e14_per_cm2": {"Ga": 1.81, "Sr": 5.44}, "method": "Learned potentials made this structure. NEP89 quenched the two films, and PET-MAD relaxed them, and then, with every mass set to 25 u, melted the middle of the stack at 5000 K, held it at 3200 K for 4.5 ps, cooled it to 1400 K in 9 ps and then to 100 K, and relaxed it. r²SCAN at 500 eV (PAW, Γ point, dipole correction) then relaxed it for up to 12 steps, towards 0.12 eV/Å. Atoms tagged 0 stayed where the potentials put them, and those tagged 2 moved as one body. The undoped stacks' and crystalline oxides' values were calculated beforehand in the DFT code, with the same PAW files. A threshold shift is the vacuum step of a blank, which is the same stack with a layer of HfO₂, less this stack's.", "check_against_measurements": "This method missed its check: for six elements, differences between mean shifts were 0.32 V off, where 0.25 was allowed and predicting no change gives 0.44. That supports a large change's direction, and not its size. The other quantities are unchecked. No measured shift was compared for Ga. Measured with Sr alone, in other stacks: the most negative of five caps of unknown dose (Kirsch et al., Applied Physics Letters, 2008), whose shifts were 0.25 to 0.6 V in size (Sivasubramani et al., VLSI Symposium 2007).", "limits": "There is no silicon channel, gate metal or fixed charge, and the layer was put at the interface by hand. The potentials have no explicit long-range electrostatics. PET-MAD's energies favour large dipoles more than r²SCAN's do, so it probably exaggerates differences between layers. The slab's free faces can set its gap. The melt's height is fixed by an assumed volume for each oxide, which the added thickness mostly repeats.", "note": "This is one small glass. Its step scatters from glass to glass by 0.6 to 1.2 V, depending on the layer, so only the mean of many is a prediction. A state's shares are as the DFT code divides it among the atoms, and another division would give other shares.", "zero_of_the_shifts": "The blank only adds HfO₂ to HfO₂, which should shift nothing, yet its vacuum step lies 0.26 ± 0.05 V from that of the stack with no layer, for an unknown cause. So the zero of these shifts is unsure by about that much, and those from the blank were mostly more negative than the measured ones.", "threshold_shift_of_all_cells_V": {"mean": -0.777, "standard_error": 0.074, "cells": 128, "mean_from_the_stack_with_no_layer": -0.512}, "r2SCAN": {"vacuum_step_hafnia_less_silica_eV": -0.808, "slab_gap_eV": 4.17, "highest_filled_state_shares": {"O": 0.92, "Si": 0.02, "Hf": 0.05, "Sr": 0.01, "Ga": 0.0}, "lowest_empty_state_shares": {"O": 0.55, "Si": 0.03, "Hf": 0.31, "Sr": 0.09, "Ga": 0.03}, "threshold_shift_V": -0.894, "largest_force_left_eV_per_angstrom": 0.696, "dopants": {"Ga": {"effective_coordination_number": 4.16, "oxygen_bond_angstrom": 1.903, "share_of_its_oxygens_on_Si": 0.0, "share_of_its_oxygens_on_Hf": 0.89}, "Sr": {"effective_coordination_number": 5.58, "oxygen_bond_angstrom": 2.564, "share_of_its_oxygens_on_Si": 0.52, "share_of_its_oxygens_on_Hf": 0.48}}, "Si_O_Si_bridges": 45, "oxygens_on_one_Si": 6, "O_O_bonds": 0}, "structure_from_the_learned_potentials": {"cell_angstrom": [10.5, 10.5, 29.0], "elements": "O O O O O Si Si Si Si O Si Si O O O O O O O O Si Si O O Si Si O O O O Si O O Si Si O O Si O O Si Si Si Si O Si O O O O O O Si Si O O O Si O O O O O Si O O O O O Si O O Hf O Hf Hf Hf Hf O O O O O O O O O O O Hf O O O O O O O O O O O O O O Hf Hf Hf O O O O O Hf Hf Hf O O O O O Hf Hf Hf Hf Hf Hf O Hf O Hf Hf O O O O O Hf Hf O O Hf O O O O O O Sr O Sr O Sr Sr Sr O O Sr O Ga Ga O", "tags": "01101001111001001110010101100011110000111111101110000111000000000011100122111121112121122122212112121221121221212121121212212222112211112122211211111111111111111", "positions_angstrom": [[1.5, 6.109, 8.619], [10.075, 2.022, 11.752], [9.69, 9.747, 11.715], [9.453, 1.032, 5.292], [0.146, 7.35, 12.11], [4.208, 8.184, 6.297], [9.647, 2.476, 6.087], [9.595, 6.24, 11.578], [0.52, 8.83, 11.385], [3.972, 9.209, 10.719], [7.498, 4.003, 9.542], [3.072, 6.487, 8.486], [7.533, 4.379, 7.988], [9.999, 4.728, 12.1], [8.498, 3.562, 5.673], [2.8, 2.696, 7.611], [2.215, 1.354, 9.901], [1.285, 3.61, 10.632], [5.796, 7.377, 11.238], [9.347, 2.106, 7.65], [7.524, 4.675, 6.402], [10.221, 3.494, 11.023], [7.769, 8.031, 7.731], [3.974, 3.078, 10.748], [6.704, 9.218, 7.76], [0.241, 7.063, 8.965], [8.174, 6.624, 12.224], [3.265, 4.152, 5.527], [8.193, 6.123, 6.017], [9.105, 8.671, 5.491], [2.446, 2.505, 11.056], [6.133, 2.915, 12.324], [8.982, 0.692, 9.799], [7.145, 2.114, 13.345], [9.963, 10.041, 5.803], [0.976, 9.902, 5.284], [5.645, 8.907, 6.576], [2.952, 1.328, 8.476], [5.319, 0.787, 11.093], [2.324, 1.945, 12.524], [6.64, 6.12, 11.8], [4.174, 7.609, 11.205], [9.112, 0.715, 11.4], [5.458, 2.436, 10.952], [9.694, 6.285, 9.953], [2.338, 2.895, 6.054], [7.852, 0.974, 12.351], [3.586, 6.684, 10.0], [6.946, 5.164, 10.501], [3.351, 7.867, 7.65], [0.69, 3.065, 5.922], [9.98, 10.101, 7.426], [4.397, 5.188, 6.165], [4.938, 10.223, 9.9], [6.003, 9.244, 9.216], [6.026, 5.506, 13.117], [5.934, 4.643, 5.962], [2.359, 10.478, 5.899], [3.961, 5.355, 7.733], [3.424, 9.337, 5.477], [2.252, 0.192, 7.531], [2.692, 1.472, 5.304], [4.458, 0.77, 8.739], [8.807, 7.499, 6.624], [10.143, 7.243, 7.487], [4.354, 6.725, 5.55], [0.655, 8.425, 9.796], [9.02, 3.588, 9.967], [6.469, 2.755, 9.724], [9.003, 0.622, 8.207], [7.481, 0.161, 7.777], [1.624, 9.467, 12.292], [4.041, 4.962, 23.287], [5.191, 3.211, 23.712], [8.196, 8.323, 19.527], [6.297, 0.686, 16.187], [2.786, 2.004, 16.251], [3.476, 8.84, 16.446], [10.441, 3.22, 23.716], [1.546, 10.138, 20.1], [4.069, 2.971, 19.648], [1.577, 4.615, 17.944], [2.749, 3.218, 23.663], [9.362, 7.188, 15.753], [5.511, 4.962, 21.898], [6.767, 6.738, 20.016], [9.37, 6.584, 19.457], [5.51, 8.464, 21.896], [10.437, 10.22, 23.711], [0.579, 10.461, 17.762], [7.995, 10.218, 23.662], [8.037, 8.468, 21.704], [5.512, 1.465, 21.893], [8.206, 3.034, 14.113], [2.746, 10.215, 23.659], [9.92, 1.172, 18.937], [6.919, 1.761, 17.924], [2.79, 1.47, 21.704], [0.032, 9.746, 16.036], [2.788, 8.469, 21.699], [4.232, 10.31, 19.703], [5.188, 10.214, 23.708], [5.186, 6.712, 23.711], [2.075, 6.726, 19.911], [5.78, 6.688, 17.772], [1.376, 10.22, 22.186], [5.556, 3.354, 18.369], [8.039, 4.966, 21.706], [10.437, 6.717, 23.712], [9.683, 9.019, 18.345], [7.994, 6.721, 23.662], [4.251, 7.948, 18.164], [6.63, 3.214, 22.186], [8.074, 1.528, 19.534], [1.379, 3.221, 22.188], [7.372, 10.204, 19.975], [7.963, 10.297, 16.063], [8.041, 1.47, 21.705], [9.227, 3.603, 18.925], [7.998, 3.218, 23.663], [2.806, 4.833, 19.551], [4.039, 8.463, 23.284], [9.289, 8.467, 23.29], [8.108, 5.094, 19.604], [6.625, 6.714, 22.187], [9.292, 4.967, 23.29], [2.745, 6.719, 23.655], [4.044, 1.464, 23.287], [5.558, 6.344, 15.92], [0.516, 2.951, 18.402], [6.627, 10.216, 22.186], [0.26, 8.469, 21.9], [6.971, 4.896, 17.913], [2.193, 1.471, 18.267], [0.612, 1.987, 16.576], [6.86, 3.232, 20.07], [9.293, 1.469, 23.291], [3.009, 8.768, 19.66], [0.262, 1.473, 21.9], [2.79, 4.964, 21.702], [1.374, 6.718, 22.183], [4.712, 2.329, 16.815], [1.495, 3.28, 20.138], [0.26, 4.968, 21.898], [3.536, 7.408, 12.631], [2.473, 3.387, 14.982], [4.47, 5.162, 18.472], [0.295, 2.496, 14.162], [5.233, 9.592, 15.992], [0.591, 6.869, 17.683], [2.003, 9.009, 17.861], [0.702, 8.289, 14.336], [7.629, 5.474, 14.951], [3.651, 10.445, 13.04], [2.791, 0.146, 15.506], [6.106, 1.328, 14.319], [3.861, 5.627, 14.29], [7.34, 8.011, 17.738], [8.832, 8.785, 16.512], [3.206, 1.305, 19.843], [2.573, 7.416, 15.525]]}, "structure_after_r2SCAN": {"cell_angstrom": [10.5, 10.5, 29.0], "elements": "O O O O O Si Si Si Si O Si Si O O O O O O O O Si Si O O Si Si O O O O Si O O Si Si O O Si O O Si Si Si Si O Si O O O O O O Si Si O O O Si O O O O O Si O O O O O Si O O Hf O Hf Hf Hf Hf O O O O O O O O O O O Hf O O O O O O O O O O O O O O Hf Hf Hf O O O O O Hf Hf Hf O O O O O Hf Hf Hf Hf Hf Hf O Hf O Hf Hf O O O O O Hf Hf O O Hf O O O O O O Sr O Sr O Sr Sr Sr O O Sr O Ga Ga O", "tags": "01101001111001001110010101100011110000111111101110000111000000000011100122111121112121122122212112121221121221212121121212212222112211112122211211111111111111111", "positions_angstrom": [[1.5, 6.109, 8.619], [10.012, 2.019, 11.88], [9.845, 9.812, 11.816], [9.453, 1.032, 5.292], [0.221, 7.317, 12.139], [4.208, 8.184, 6.297], [9.647, 2.476, 6.087], [9.605, 6.303, 11.558], [0.607, 8.812, 11.516], [3.955, 9.162, 10.703], [7.564, 4.055, 9.572], [3.072, 6.487, 8.486], [7.533, 4.379, 7.988], [9.867, 4.784, 12.151], [8.498, 3.562, 5.673], [2.8, 2.696, 7.611], [2.174, 1.387, 9.867], [1.294, 3.582, 10.883], [5.784, 7.393, 11.312], [9.347, 2.106, 7.65], [7.524, 4.675, 6.402], [10.2, 3.483, 11.18], [7.769, 8.031, 7.731], [3.961, 3.002, 10.921], [6.704, 9.218, 7.76], [0.271, 7.105, 8.977], [8.212, 6.839, 12.138], [3.265, 4.152, 5.527], [8.193, 6.123, 6.017], [9.105, 8.671, 5.491], [2.423, 2.39, 11.148], [5.901, 2.542, 12.67], [9.097, 0.639, 9.788], [7.096, 1.639, 13.414], [9.963, 10.041, 5.803], [0.976, 9.902, 5.284], [5.645, 8.907, 6.576], [2.952, 1.328, 8.476], [5.353, 0.723, 11.048], [2.298, 1.597, 12.495], [6.747, 6.174, 11.731], [4.168, 7.56, 11.207], [9.161, 0.7, 11.385], [5.448, 2.368, 11.122], [9.736, 6.306, 9.945], [2.338, 2.895, 6.054], [7.783, 0.84, 12.147], [3.632, 6.648, 9.978], [7.097, 5.374, 10.349], [3.351, 7.867, 7.65], [0.69, 3.065, 5.922], [9.98, 10.101, 7.426], [4.397, 5.188, 6.165], [4.915, 10.183, 9.88], [5.981, 9.206, 9.196], [6.348, 5.256, 12.947], [5.934, 4.643, 5.962], [2.359, 10.478, 5.899], [3.961, 5.355, 7.733], [3.424, 9.337, 5.477], [2.252, 0.192, 7.531], [2.692, 1.472, 5.304], [4.458, 0.77, 8.739], [8.807, 7.499, 6.624], [10.143, 7.243, 7.487], [4.354, 6.725, 5.55], [0.715, 8.436, 9.884], [9.075, 3.581, 10.012], [6.515, 2.878, 10.016], [9.003, 0.622, 8.207], [7.481, 0.161, 7.777], [1.688, 9.367, 12.536], [5.042, 4.035, 23.246], [6.192, 2.284, 23.671], [9.119, 7.43, 19.398], [7.158, -0.09, 16.096], [3.751, 1.052, 16.26], [4.408, 7.873, 16.401], [11.442, 2.294, 23.675], [2.501, 9.205, 20.05], [5.03, 2.023, 19.595], [2.534, 3.68, 17.881], [3.75, 2.291, 23.622], [10.215, 6.406, 15.552], [6.513, 4.035, 21.857], [7.736, 5.842, 19.955], [10.298, 5.684, 19.31], [6.512, 7.537, 21.855], [11.439, 9.292, 23.67], [1.516, 9.55, 17.635], [8.997, 9.291, 23.621], [9.039, 7.541, 21.663], [6.513, 0.538, 21.852], [8.082, 2.519, 14.296], [3.748, 9.288, 23.618], [10.867, 0.22, 18.842], [7.892, 0.81, 17.864], [3.792, 0.543, 21.663], [0.925, 8.967, 15.819], [3.79, 7.542, 21.658], [5.193, 9.343, 19.702], [6.189, 9.287, 23.668], [6.187, 5.785, 23.67], [3.01, 5.792, 19.881], [6.704, 5.765, 17.759], [2.378, 9.293, 22.145], [6.528, 2.436, 18.356], [9.041, 4.039, 21.666], [11.438, 5.79, 23.671], [10.57, 8.138, 18.124], [8.996, 5.794, 23.621], [5.13, 6.985, 18.133], [7.631, 2.287, 22.145], [9.041, 0.628, 19.491], [2.381, 2.294, 22.147], [8.369, 9.287, 19.931], [8.814, 9.502, 15.612], [9.042, 0.543, 21.664], [10.198, 2.638, 19.017], [8.999, 2.291, 23.622], [3.747, 3.918, 19.505], [5.04, 7.536, 23.244], [10.29, 7.54, 23.249], [9.066, 4.19, 19.564], [7.627, 5.787, 22.146], [10.294, 4.04, 23.25], [3.746, 5.792, 23.614], [5.045, 0.537, 23.246], [6.339, 5.539, 15.908], [1.472, 2.013, 18.405], [7.629, 9.288, 22.145], [1.262, 7.542, 21.859], [7.924, 4.002, 17.885], [3.117, 0.527, 18.256], [1.556, 1.091, 16.541], [7.81, 2.31, 20.026], [10.294, 0.542, 23.25], [3.931, 7.839, 19.613], [1.264, 0.546, 21.859], [3.791, 4.037, 21.661], [2.376, 5.791, 22.142], [5.661, 1.465, 16.81], [2.467, 2.359, 20.089], [1.262, 4.041, 21.857], [3.527, 7.281, 12.599], [3.587, 2.225, 14.804], [5.432, 4.232, 18.474], [0.718, 0.53, 14.281], [6.159, 8.841, 16.282], [1.481, 5.955, 17.534], [2.92, 8.074, 17.771], [1.748, 7.33, 14.137], [8.295, 5.0, 14.557], [4.01, 10.381, 13.088], [3.649, -0.814, 15.528], [6.342, 0.48, 14.277], [4.588, 4.547, 14.433], [8.209, 7.158, 17.644], [9.716, 8.021, 16.265], [4.18, 0.357, 19.809], [3.42, 6.409, 15.584]]}, "run_times": ["melt and quench of 2 cells with the learned potential PET-MAD, 64 runs (161 atoms): 2,079 to 7,228 s each on 4 vCPUs (AMD EPYC, Intel Xeon).", "r²SCAN relaxation, 128 runs (161 atoms): 100 to 903 s each on 16 vCPUs (AMD EPYC, Intel Xeon).", "HSE06 single point, 4 runs (161 atoms): 386 to 603 s each on 16 vCPUs (AMD EPYC)."]}